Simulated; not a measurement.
{"formula": "CsLi2YI6", "space_group": "P1", "property": "relaxed structure and formation energy", "method": {"name": "r²SCAN+rVV10", "program": "our DFT code"}, "notes": ["A learned potential took the relaxation's first steps, and DFT finished it. No distortion of lower symmetry was looked for, except any that an order of spins or orbitals brings, so the crystal may be unstable against one.", "The values with spin–orbit coupling rest on a further run, with no atom moved. All the others leave it out. In our tests on six compounds, our DFT code and VASP differed by 0.01 eV per atom on average in the coupling's effect on the formation energy.", "The hull is built from a list of measured and predicted phases of these elements, in the same method. Most of those were relaxed by a learned potential and then loosely by DFT, which in a few left the potential's cell as it was.", "In our tests the cohesive energies of 22 transition metals missed by 0.4 eV per atom on average, and a compound carries its elements' errors in proportion.", "A label such as Li1 counts that element's sites, in the structure's order.", "The formation energy is relative to bcc Cs, bcc Li, hcp Y (ferromagnetic in r²SCAN+rVV10, unlike the real metal; the moments lower that metal by about 40 meV per Y atom) and solid I₂.", "Our list of phases has no other structure of this formula, so none was compared.", "The gap of a halide in r²SCAN+rVV10 is typically 25 to 35% too narrow, by our tests.", "With spin–orbit coupling a gap in r²SCAN+rVV10 is usually too narrow, so it needn't be nearer the real one than the gap without."], "values": {"formation_energy_eV_per_atom": -1.517, "energy_above_hull_meV_per_atom": 53, "cohesive_energy_eV_per_atom": 3.23, "band_gap_eV": 3.55, "gap_is_direct": false, "least_direct_gap_eV": 3.64, "density_g_per_cm3": 3.93, "volume_Å3_per_atom": 42.13, "magnetic_order": "none", "formation_energy_with_spin_orbit_eV_per_atom": -1.501, "band_gap_with_spin_orbit_eV": 3.31, "least_direct_gap_with_spin_orbit_eV": 3.43, "dimensions_of_bonding": 3, "is_polar": true, "nearest_neighbours_Å": {"Li–I": 2.72, "Y–I": 2.97, "Cs–I": 3.79}, "neighbours": {"Cs": "9 I at 3.79 to 4.58 Å and 1 Li at 4.46 Å [1 more I at 4.82 Å]", "Li1 and Li2": "4 I at 2.72 to 2.84 Å [LiI₄, with angles of 92 to 135°]", "Y": "6 I at 2.97 to 3.13 Å [YI₆ octahedron, angles 82 to 104°]", "I1": "2 Li at 2.78 and 2.81 Å (103° apart), 1 Y at 3.11 Å and 1 Cs at 3.87 Å", "I2": "1 Li at 2.78 Å, 1 Y at 3.01 Å and 2 Cs at 3.99 and 4.31 Å", "I3 and I5": "1 Li at 2.72 to 2.73 Å, 1 Y at 2.98 to 3.01 Å and 1 Cs at 3.81 to 3.84 Å", "I4": "1 Li at 2.74 Å, 1 Y at 2.97 Å and 2 Cs at 3.79 and 4.26 Å", "I6": "2 Li at 2.78 and 2.84 Å (117° apart), 1 Y at 3.13 Å and 2 Cs at 3.98 and 4.58 Å"}, "lowest_mixture_of_other_formulas": [{"formula": "Cs2LiYI6", "space_group": "Fm-3m", "share_of_atoms": 0.5, "formation_energy_eV_per_atom": -1.671, "structure_is_from": "the Materials Project"}, {"formula": "LiI", "space_group": "Fm-3m", "share_of_atoms": 0.3, "formation_energy_eV_per_atom": -1.365, "structure_is_from": "the Materials Project"}, {"formula": "YI3", "space_group": "R-3", "share_of_atoms": 0.2, "formation_energy_eV_per_atom": -1.624, "structure_is_from": "the Materials Project"}], "energy_above_that_mixture_meV_per_atom": 53}, "structure": {"cell": {"a": 7.689, "b": 8, "c": 8.438, "alpha": 102.04, "beta": 103.85, "gamma": 116.3}, "sites": [["Cs", "1a", 0, 0, 0], ["Li", "1a", 0.1125, 0.6496, 0.5946], ["Li", "1a", 0.5355, 0.713, 0.3157], ["Y", "1a", 0.4368, 0.2297, 0.654], ["I", "1a", 0.2835, 0.4452, 0.441], ["I", "1a", 0.4498, 0.4892, 0.9774], ["I", "1a", 0.4544, 1.013, 0.3265], ["I", "1a", 0.4792, 0.9713, 0.8479], ["I", "1a", 0.9022, 0.4802, 0.7901], ["I", "1a", 0.9621, 0.8978, 0.5076]], "relaxed_in": "r²SCAN+rVV10", "before_relaxation": {"source": "a calculated one from the Alexandria database", "space_group": "P1", "cell": {"a": 7.781, "b": 8.22, "c": 8.723, "alpha": 104.51, "beta": 102.25, "gamma": 115.85}, "sites": [["Cs", "1a", 0, 0, 0], ["Li", "1a", 0.1239, 0.6594, 0.5941], ["Li", "1a", 0.5363, 0.6985, 0.3125], ["Y", "1a", 0.4269, 0.2218, 0.6448], ["I", "1a", 0.2912, 0.4405, 0.4435], ["I", "1a", 0.4281, 0.4864, 0.9619], ["I", "1a", 0.4307, 0.9806, 0.3219], ["I", "1a", 0.4806, 0.9862, 0.8436], ["I", "1a", 0.8818, 0.4802, 0.7618], ["I", "1a", 0.9605, 0.8933, 0.5105]]}}, "notes_on_the_results": {"notes": ["Through its 4 I, Li1 shares an edge with 1 Y, and corners with 2 Li (Li–I–Li 103 to 117°) and 2 Y. Through its 4 I, Li2 shares corners with 2 Li (Li–I–Li 103 to 117°) and 4 Y. Through its 6 I, Y shares an edge with 1 Li, and corners with 6 Li. That count leaves out Cs.", "No moments survive from a start with parallel spins.", "The band gap is indirect, from Γ to the zone-boundary point k = (0.5, 0, −0.5). The least direct gap lies at a point near k = (−0.39, 0.33, 0.11). Here k is in the reciprocal axes of the conventional cell."], "on_the_method": {"known_error": "On compounds with a large volume per atom in our tests, it missed measured formation enthalpies by 0.06 eV per atom and volumes by 1.7% on average. Its competing phases and elements may have used any of our builds. Put on one zero, their energies agreed within 0.13 meV per atom in nine of ten, but about one magnetic run in fifty ended in another state."}}, "run_times": {"relaxation_and_ground_state": ["The learned potential PET-MAD, first guess at the structure, which DFT may not use (10 atoms): 19 s on 4 vCPUs (Intel Xeon).", "Our DFT code, r²SCAN+rVV10 single point (10 atoms, 3×3×3 k-mesh, spin-polarised): 17 s on 16 vCPUs (Intel Xeon).", "Our DFT code, r²SCAN+rVV10 single point (10 atoms, 3×3×3 k-mesh): 29 s on 4 vCPUs (Intel Xeon).", "Our DFT code, r²SCAN+rVV10 relaxation, 2 runs (10 atoms): 27 s (120 k-points, 2 steps) and 31 s (3×3×3 k-mesh, 7 steps) on 16 vCPUs (Intel Xeon).", "Our DFT code, r²SCAN+rVV10 single point with band energies, 3 runs (10 atoms, 3×3×3 k-mesh): from 19 s (bands at 45 k-points) to 21 s (bands at 54 k-points) on 16 vCPUs (Intel Xeon), summing to 61 s.", "Our DFT code, r²SCAN+rVV10 single point with band energies (10 atoms, 3×3×3 k-mesh, bands at 15 k-points): 57 s on 4 vCPUs (Intel Xeon).", "Our DFT code, r²SCAN+rVV10+SOC single point with band energies, 2 runs (10 atoms, 3×3×3 k-mesh): 27 s (with a search for the band edges over many further k-points) and 54 s (bands at 13 k-points) on 16 vCPUs (Intel Xeon).", "Together these used 65 vCPU-minutes."]}}